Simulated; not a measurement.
{"formula": "Mg2Ir5ZnB2", "space_group": "P4/mbm", "property": "shifts of the vibrations at Γ with pressure", "method": {"name": "harmonic modes at Γ, from force constants by perturbation theory in r²SCAN, in cells with 2% less and more volume, with the shape and atoms relaxed", "program": "The DFT code, with our own scripts for the modes and their slopes", "known_error": "In our only test on a metal, Sb, the slope was nearly twice the measured one, while in 14 insulators without moments, half of 62 measured slopes, all under 10 cm⁻¹ per GPa, were met within 0.4."}, "notes": ["A Grüneisen parameter is −d ln ν/d ln V, and a slope is that times the frequency over the bulk modulus, both at zero pressure and 0 K.", "Under 50 cm⁻¹ neither a Grüneisen parameter nor a slope counts as a value, since a small error in the forces can change them much.", "In our tests, two codes' Grüneisen parameters differed by up to 0.15 for lines above 170 cm⁻¹, and mostly by up to 0.4 for those from 90 to 150, and none under 90 was compared. For a line near 90 cm⁻¹ that pressure softens fast, they were −5.9 and −4.4.", "In our tests on 20 non-magnetic metals in r²SCAN, 1.5 times the k-points along each axis changed the highest line's Grüneisen parameter by 3% or less in 18, and by 10 and 14% in the other two.", "The k-points can move a metal's low modes far: in our tests a denser mesh raised one by half in one metal, and made a large imaginary one real in another.", "The values leave out spin–orbit coupling."], "caution": "Some of these results are doubtful; see the notes after them.", "values": {"highest_mode_slope_cm-1_per_GPa": 4.5, "highest_mode_gruneisen_parameter": 1.77, "least_gruneisen_parameter_of_modes_from_50_cm-1": 1.1, "modes": [{"frequency_cm-1": 5, "symmetry": "B1g", "allowed_in": "Raman", "gruneisen_parameter": null, "slope_cm-1_per_GPa": null, "kinetic_energy_and_motion": "Ir 89%"}, {"frequency_cm-1": 65, "symmetry": "Eu", "allowed_in": "infrared", "gruneisen_parameter": 2.3, "slope_cm-1_per_GPa": 0.7, "kinetic_energy_and_motion": "Ir 87%"}, {"frequency_cm-1": 69, "symmetry": "B1u", "allowed_in": "neither Raman nor infrared", "gruneisen_parameter": 2.6, "slope_cm-1_per_GPa": 0.8, "kinetic_energy_and_motion": "Ir 98%"}, {"frequency_cm-1": 74, "symmetry": "Eu", "allowed_in": "infrared", "gruneisen_parameter": 2.4, "slope_cm-1_per_GPa": 0.8, "kinetic_energy_and_motion": "Ir 96%"}, {"frequency_cm-1": 80, "symmetry": "Eg", "allowed_in": "Raman", "gruneisen_parameter": 2.2, "slope_cm-1_per_GPa": 0.8, "kinetic_energy_and_motion": "Ir 97%"}, {"frequency_cm-1": 80, "symmetry": "A2u", "allowed_in": "infrared", "gruneisen_parameter": 3.0, "slope_cm-1_per_GPa": 1.1, "kinetic_energy_and_motion": "Ir 98%"}, {"frequency_cm-1": 84, "symmetry": "A2g", "allowed_in": "neither Raman nor infrared", "gruneisen_parameter": 1.6, "slope_cm-1_per_GPa": 0.6, "kinetic_energy_and_motion": "Ir 100%"}, {"frequency_cm-1": 84, "symmetry": "B2g", "allowed_in": "Raman", "gruneisen_parameter": 3.3, "slope_cm-1_per_GPa": 1.2, "kinetic_energy_and_motion": "Ir 99%"}, {"frequency_cm-1": 84, "symmetry": "A1u", "allowed_in": "neither Raman nor infrared", "gruneisen_parameter": 2.0, "slope_cm-1_per_GPa": 0.8, "kinetic_energy_and_motion": "Ir 94%"}, {"frequency_cm-1": 88, "symmetry": "B1u", "allowed_in": "neither Raman nor infrared", "gruneisen_parameter": 2.2, "slope_cm-1_per_GPa": 0.9, "kinetic_energy_and_motion": "Ir 97%"}, {"frequency_cm-1": 95, "symmetry": "Eg", "allowed_in": "Raman", "gruneisen_parameter": 2.4, "slope_cm-1_per_GPa": 1.0, "kinetic_energy_and_motion": "Ir 100%"}, {"frequency_cm-1": 95, "symmetry": "A1g", "allowed_in": "Raman", "gruneisen_parameter": 1.1, "slope_cm-1_per_GPa": 0.4, "kinetic_energy_and_motion": "Ir 98%"}, {"frequency_cm-1": 108, "symmetry": "B2u", "allowed_in": "neither Raman nor infrared", "gruneisen_parameter": 1.9, "slope_cm-1_per_GPa": 0.9, "kinetic_energy_and_motion": "Ir 100%"}, {"frequency_cm-1": 114, "symmetry": "Eu", "allowed_in": "infrared", "gruneisen_parameter": 1.4, "slope_cm-1_per_GPa": 0.7, "kinetic_energy_and_motion": "Ir 81%"}, {"frequency_cm-1": 130, "symmetry": "B1g", "allowed_in": "Raman", "gruneisen_parameter": 1.8, "slope_cm-1_per_GPa": 1.0, "kinetic_energy_and_motion": "Ir 97%"}, {"frequency_cm-1": 131, "symmetry": "Eu", "allowed_in": "infrared", "gruneisen_parameter": 1.4, "slope_cm-1_per_GPa": 0.8, "kinetic_energy_and_motion": "Ir 90%"}, {"frequency_cm-1": 149, "symmetry": "A2g", "allowed_in": "neither Raman nor infrared", "gruneisen_parameter": 2.2, "slope_cm-1_per_GPa": 1.5, "kinetic_energy_and_motion": "Ir 97%"}, {"frequency_cm-1": 180, "symmetry": "B2g", "allowed_in": "Raman", "gruneisen_parameter": 1.67, "slope_cm-1_per_GPa": 1.3, "kinetic_energy_and_motion": "Ir 99%"}, {"frequency_cm-1": 194, "symmetry": "A1g", "allowed_in": "Raman", "gruneisen_parameter": 1.97, "slope_cm-1_per_GPa": 1.7, "kinetic_energy_and_motion": "Ir 99%"}, {"frequency_cm-1": 194, "symmetry": "Eu", "allowed_in": "infrared", "gruneisen_parameter": 1.92, "slope_cm-1_per_GPa": 1.6, "kinetic_energy_and_motion": "Ir 48%, Mg 28%, Zn 22%"}, {"frequency_cm-1": 202, "symmetry": "A2u", "allowed_in": "infrared", "gruneisen_parameter": 2.85, "slope_cm-1_per_GPa": 2.5, "kinetic_energy_and_motion": "Zn 80%, Mg 16%"}, {"frequency_cm-1": 204, "symmetry": "A1u", "allowed_in": "neither Raman nor infrared", "gruneisen_parameter": 3.03, "slope_cm-1_per_GPa": 2.7, "kinetic_energy_and_motion": "Zn 94%"}, {"frequency_cm-1": 205, "symmetry": "B1g", "allowed_in": "Raman", "gruneisen_parameter": 2.74, "slope_cm-1_per_GPa": 2.5, "kinetic_energy_and_motion": "Mg 88%"}, {"frequency_cm-1": 215, "symmetry": "Eg", "allowed_in": "Raman", "gruneisen_parameter": 1.94, "slope_cm-1_per_GPa": 1.8, "kinetic_energy_and_motion": "Mg 98%"}, {"frequency_cm-1": 216, "symmetry": "B1u", "allowed_in": "neither Raman nor infrared", "gruneisen_parameter": 1.94, "slope_cm-1_per_GPa": 1.9, "kinetic_energy_and_motion": "Mg 97%"}, {"frequency_cm-1": 217, "symmetry": "A2u", "allowed_in": "infrared", "gruneisen_parameter": 2.16, "slope_cm-1_per_GPa": 2.1, "kinetic_energy_and_motion": "Mg 79%"}, {"frequency_cm-1": 218, "symmetry": "A2g", "allowed_in": "neither Raman nor infrared", "gruneisen_parameter": 2.25, "slope_cm-1_per_GPa": 2.2, "kinetic_energy_and_motion": "Mg 98%"}, {"frequency_cm-1": 219, "symmetry": "Eu", "allowed_in": "infrared", "gruneisen_parameter": 2.19, "slope_cm-1_per_GPa": 2.1, "kinetic_energy_and_motion": "Mg 56%, Ir 30%"}, {"frequency_cm-1": 243, "symmetry": "Eu", "allowed_in": "infrared", "gruneisen_parameter": 2.5, "slope_cm-1_per_GPa": 2.7, "kinetic_energy_and_motion": "Zn 70%, Ir 23%"}, {"frequency_cm-1": 253, "symmetry": "Eu", "allowed_in": "infrared", "gruneisen_parameter": 2.36, "slope_cm-1_per_GPa": 2.6, "kinetic_energy_and_motion": "Zn 55%, Ir 43%"}, {"frequency_cm-1": 291, "symmetry": "Eu", "allowed_in": "infrared", "gruneisen_parameter": 2.21, "slope_cm-1_per_GPa": 2.8, "kinetic_energy_and_motion": "Mg 86%"}, {"frequency_cm-1": 291, "symmetry": "A1g", "allowed_in": "Raman", "gruneisen_parameter": 2.1, "slope_cm-1_per_GPa": 2.7, "kinetic_energy_and_motion": "Mg 94%"}, {"frequency_cm-1": 310, "symmetry": "B2g", "allowed_in": "Raman", "gruneisen_parameter": 1.98, "slope_cm-1_per_GPa": 2.7, "kinetic_energy_and_motion": "Mg 99%"}, {"frequency_cm-1": 440, "symmetry": "Eu", "allowed_in": "infrared", "gruneisen_parameter": 1.99, "slope_cm-1_per_GPa": 3.9, "kinetic_energy_and_motion": "B 89%; stretches Ir–B"}, {"frequency_cm-1": 522, "symmetry": "B2g", "allowed_in": "Raman", "gruneisen_parameter": 1.5, "slope_cm-1_per_GPa": 3.5, "kinetic_energy_and_motion": "B 98%; stretches Ir–B"}, {"frequency_cm-1": 528, "symmetry": "B1g", "allowed_in": "Raman", "gruneisen_parameter": 1.44, "slope_cm-1_per_GPa": 3.4, "kinetic_energy_and_motion": "B 97%; stretches Ir–B"}, {"frequency_cm-1": 530, "symmetry": "B1u", "allowed_in": "neither Raman nor infrared", "gruneisen_parameter": 1.95, "slope_cm-1_per_GPa": 4.6, "kinetic_energy_and_motion": "B 98%; stretches Ir–B"}, {"frequency_cm-1": 531, "symmetry": "Eu", "allowed_in": "infrared", "gruneisen_parameter": 1.49, "slope_cm-1_per_GPa": 3.5, "kinetic_energy_and_motion": "B 95%; stretches Ir–B"}, {"frequency_cm-1": 540, "symmetry": "A2u", "allowed_in": "infrared", "gruneisen_parameter": 1.93, "slope_cm-1_per_GPa": 4.6, "kinetic_energy_and_motion": "B 98%; stretches Ir–B"}, {"frequency_cm-1": 561, "symmetry": "A1g", "allowed_in": "Raman", "gruneisen_parameter": 1.65, "slope_cm-1_per_GPa": 4.1, "kinetic_energy_and_motion": "B 96%; stretches Ir–B"}, {"frequency_cm-1": 567, "symmetry": "A2g", "allowed_in": "neither Raman nor infrared", "gruneisen_parameter": 1.55, "slope_cm-1_per_GPa": 3.9, "kinetic_energy_and_motion": "B 96%; stretches Ir–B"}, {"frequency_cm-1": 581, "symmetry": "Eg", "allowed_in": "Raman", "gruneisen_parameter": 1.77, "slope_cm-1_per_GPa": 4.5, "kinetic_energy_and_motion": "B 99%; stretches Ir–B"}], "bulk_modulus_GPa": 227, "percent_change_of_axes_for_1_percent_of_volume": {"a": 0.37, "c": 0.27}}, "structure": {"cell": {"a": 9.39, "c": 2.919}, "sites": [["Mg", "4g", 0.1767, 0.6767, 0], ["Ir", "2c", 0, 0.5, 0.5], ["Ir", "8j", 0.0707, 0.2152, 0.5], ["Zn", "2a", 0, 0, 0], ["B", "4g", 0.373, 0.873, 0]], "relaxed_in": "r²SCAN", "starting_structure": "a calculated one from the Materials Project"}, "ground_state": {"method": "r²SCAN", "program": "dft", "energy_above_hull_meV_per_atom": 0, "magnetic_order": "none"}, "notes_on_the_results": {"notes": ["The line at 5 cm⁻¹ would turn imaginary within the range of volume, so its slope holds only close to the relaxed crystal.", "If it's really a metal, free electrons largely hide the infrared lines.", "The lowest frequency is too near zero to tell whether the crystal would distort, since for such a vibration a real one under 20 cm⁻¹ can't be told from an imaginary one.", "A separate calculation of its harmonic spectrum, by frozen waves, found no imaginary mode at its own wavevectors."]}, "run_times": {"this_property": ["r²SCAN relaxation in a fixed cell, 5 runs (20 atoms, 352 k-points): from 19 s (1 step) to 36 s (4 steps) on 16 vCPUs (Intel Xeon), summing to 2.4 min.", "r²SCAN DFPT Γ-point phonons with their ground state, 3 runs (20 atoms, 352 k-points): 25 min to 1.9 h each on 16 vCPUs, summing to 3.4 h.", "Together these used 55 vCPU-hours."]}}